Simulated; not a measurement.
{"material": "amorphous As₃₂Se₃₉Te₂₉", "nominal_atomic_percent": {"As": 32.0, "Se": 39.0, "Te": 29.0}, "how_its_cells_were_made": "A learned potential (a NEP) cooled 6 melts of about 100 atoms (starting temperature 1200 K) at 0.7 K/ps, under 0.3 GPa, and another, PET-MAD, annealed them. VASP, in r²SCAN+rVV10 without spin, then relaxed each glass's atoms and volume at 0 K. The melts were cooled under a load, which was chosen to bring six trial glasses near their measured densities. So fast a quench leaves more disorder than a real glass has, and the composition may really crystallise or unmix.", "cell": "Number 5 of 6. One cell's values scatter about the glass's.", "atoms_in_the_cell": {"As": 32, "Se": 39, "Te": 29}, "structure": {"method": "A learned potential's quench, last relaxed in r²SCAN+rVV10 by our DFT code.", "cubic_cell_side_angstrom": 14.627, "positions_angstrom": {"As": [[5.39, 1.3, 14.36], [10.25, 11.7, 2.69], [7.45, 13.66, 12.61], [0.5, 9.53, 2.99], [13.62, 5.87, 3.8], [8.19, 3.01, 7.59], [1.03, 8.92, 9.48], [1.0, 7.33, 3.99], [7.26, 6.87, 14.19], [8.03, 7.59, 9.12], [9.09, 0.2, 9.51], [5.52, 0.83, 10.24], [0.35, 6.13, 7.8], [14.38, 2.22, 7.71], [12.88, 11.0, 0.15], [6.04, 8.71, 2.37], [2.08, 2.86, 7.06], [8.79, 11.23, 6.0], [4.47, 7.25, 5.2], [13.53, 8.61, 12.34], [1.81, 0.29, 3.83], [11.9, 6.52, 0.74], [7.28, 4.69, 4.93], [3.01, 3.05, 1.86], [2.5, 12.04, 9.62], [9.58, 1.46, 0.07], [1.15, 12.35, 6.18], [12.14, 2.61, 2.58], [2.7, 3.03, 9.53], [9.95, 3.87, 2.62], [4.47, 6.08, 2.94], [6.94, 10.76, 8.8]], "Se": [[2.65, 10.27, 3.86], [8.47, 2.05, 2.13], [8.89, 13.8, 14.57], [10.15, 1.56, 7.83], [7.98, 7.43, 1.79], [5.3, 13.6, 13.79], [11.4, 7.44, 12.43], [0.06, 14.56, 5.45], [11.61, 0.72, 1.19], [13.81, 5.23, 0.92], [5.52, 5.5, 6.45], [5.07, 2.92, 9.09], [10.7, 10.2, 0.84], [10.05, 4.83, 0.41], [9.67, 9.94, 4.19], [6.93, 6.12, 10.67], [11.5, 1.54, 4.65], [14.09, 8.9, 0.06], [4.15, 0.93, 1.8], [7.28, 1.39, 11.9], [8.53, 9.65, 10.3], [1.77, 10.38, 11.24], [6.42, 8.69, 4.77], [12.43, 12.4, 3.53], [1.07, 13.24, 2.23], [7.12, 2.36, 5.53], [3.74, 2.14, 12.8], [1.74, 5.03, 6.17], [10.22, 12.74, 9.04], [14.04, 4.24, 9.02], [2.28, 14.12, 10.94], [4.09, 3.87, 3.88], [0.92, 2.28, 2.82], [12.71, 3.31, 13.08], [2.3, 6.64, 2.05], [9.16, 4.94, 6.45], [6.95, 0.09, 8.38], [12.57, 10.86, 12.38], [11.72, 7.17, 3.09]], "Te": [[3.28, 11.99, 2.06], [5.35, 12.12, 10.45], [3.39, 13.7, 7.04], [7.45, 10.29, 13.64], [1.09, 5.65, 12.38], [10.9, 12.7, 6.57], [6.64, 4.3, 0.01], [13.35, 10.14, 8.91], [11.44, 7.38, 9.88], [5.65, 8.52, 8.39], [13.42, 10.4, 4.83], [4.97, 10.04, 12.38], [4.73, 7.56, 14.19], [4.29, 4.79, 13.21], [6.82, 11.14, 1.6], [14.45, 12.64, 8.5], [12.59, 3.3, 6.12], [2.29, 9.68, 7.3], [10.76, 4.66, 9.57], [7.04, 12.84, 4.85], [2.05, 13.34, 13.34], [12.64, 13.95, 11.81], [11.84, 1.98, 11.07], [8.89, 4.68, 11.55], [0.59, 2.76, 12.96], [4.96, 11.52, 6.25], [13.11, 7.16, 6.19], [2.86, 5.57, 10.26], [14.27, 0.01, 13.91]]}}, "density": {"method": "The volume that VASP's r²SCAN+rVV10 gave after the learned potential's quench.", "known_error": "It was about 4% under the measured density in 32 chalcogenide glasses and films.", "g_per_cm3": 4.87}, "thermal_conductivity": {"method": "Calculated by the harmonic theory of Allen and Feldman, in r²SCAN+rVV10 without spin, by our plane-wave PAW DFT code. That relaxed the cell's atoms again at its volume, to 0.003 eV/Å, and found its force constants by perturbation theory, at 300 eV and Γ. They were interpolated to 4×4×4 wavevectors. The long-ranged forces of the Born charges are left out in this cell, where the filled and empty levels at that k-point, which may be a defect's, lie within 0.5 eV, and the levels there are smeared by 0.05 eV. A mode's diffusivity sums its couplings to the others by the heat flux, and we gave that sum's delta function a Gaussian's standard deviation of 0.33 meV, which is four spacings of the lower half of the modes. The modes have Bose–Einstein statistics, and the structure is frozen at every temperature. Anharmonicity, the long free paths of sound waves, any electrons' heat and a film's interfaces are left out.", "known_error": "It usually reads low, and it failed its check on changes. For about 35 chalcogenide glasses and films at room temperature, it gave a median of about 0.75 of the measured value, and 0.6 to 1.15 for eight in ten. Most bulk selenides read about 0.7, as did Ge₂Sb₂Te₅, the best-measured film, while one laboratory's films and two Te-rich glasses mostly read high. It followed the changes among bulk Ge–Ga–Se glasses, but among like tellurides it did worse than assuming none. Other temperatures are unchecked, and many such glasses soften or crystallise below 600 K.", "at_300_k_w_per_m_k": 0.131, "along_x_y_and_z_at_300_k_w_per_m_k": [0.126, 0.13, 0.138], "by_temperature_w_per_m_k": {"100 K": 0.123, "150 K": 0.128, "200 K": 0.13, "250 K": 0.131, "300 K": 0.131, "400 K": 0.132, "500 K": 0.132, "600 K": 0.132}}, "run_times": ["r²SCAN+rVV10 relaxation, perturbation theory and Allen–Feldman sums in our DFT code (100 atoms): 1,077 s on 16 vCPUs (AMD EPYC)."]}